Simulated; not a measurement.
{"formula": "Ta8NbW2", "space_group": "C2/m", "property": "orbital make-up of the electronic states", "method": {"name": "r²SCAN, with Löwdin's projections of the states", "program": "our DFT code", "known_error": "In our tests on 61 crystals, our DFT code and VASP agreed within 0.05 eV on a centre and 1 point on a share nine times in ten, but another choice of orbitals often changes a share by 10 to 60% of itself, and typically moves a centre by 0.1 eV, or by 0.3 for an early metal's d and 0.7 for a metal's p."}, "notes": ["Our DFT code projects the states on free atoms' orbitals, made orthogonal by Löwdin's method, and our own script averages over energy, so counts and shares are approximate.", "A shell's centre is the mean energy of the middle 80% of its filled states, over all its element's atoms, and its marks are the means around their 10% and 90% points. Its count includes its share of the bonds, so a formally empty shell has one too.", "Energies are from the Fermi level, and states are counted down to −17 eV. A shell may have gaps between its marks, so its centre is a mean and needn't be a level. Weight in a distant band can pull a mark far out, and the centre too.", "Densities of states are of both spins, and are converged to about 5%, except beside narrow peaks and in dips. Those at the Fermi level are averaged over about 0.1 eV, so beside a steep edge they take in its tail.", "The rest of the states lies in shells that aren't named, such as most elements' outer s, or in no orbital, as between the atoms. Most metals' empty p shells aren't projected on, so their neighbours' counts and shares take in part of that weight.", "These states are calculated without spin–orbit coupling, which would split Ta 5d and W 5d."], "values": {"filled_shells": {"Ta 5d": {"electrons_per_atom": 4.0, "centre_eV": -1.85, "lower_mark_eV": -4.0, "upper_mark_eV": -0.4}, "Nb 4d": {"electrons_per_atom": 4.4, "centre_eV": -1.69, "lower_mark_eV": -3.9, "upper_mark_eV": -0.3}, "W 5d": {"electrons_per_atom": 5.0, "centre_eV": -1.98, "lower_mark_eV": -4.0, "upper_mark_eV": -0.5}}, "states_at_the_fermi_level_per_eV_per_atom": 1.0, "mean_states_per_eV_per_atom_in_ranges_from_the_fermi_level": {"−1.5 to 0 eV": 1.36, "−0.3 to 0 eV": 1.18, "0 to 0.3 eV": 0.87, "0 to 1.5 eV": 0.51}, "shares_at_the_fermi_level_percent": {"Ta 5d": 64, "W 5d": 11, "Nb 4d": 10, "the rest": 15}, "states_at_the_fermi_level_per_eV_per_atom_of_its_element": {"Ta 5d": 0.87, "Nb 4d": 1.1, "W 5d": 0.63}}, "structure": {"cell": {"a": 13.486, "b": 4.648, "c": 7.098, "beta": 119.55}, "sites": [["Ta", "4i", 0.095, 0, 0.4569], ["Ta", "4i", 0.1821, 0, 0.9204], ["Ta", "4i", 0.3604, 0, 0.8087], ["Ta", "4i", 0.4506, 0, 0.2734], ["Nb", "2a", 0, 0, 0], ["W", "4i", 0.2743, 0, 0.3638]], "relaxed_in": "r²SCAN", "starting_structure": "a calculated one from the Alexandria database"}, "ground_state": {"method": "r²SCAN", "program": "our DFT code", "energy_above_hull_meV_per_atom": 6, "magnetic_order": "none"}, "notes_on_the_results": {"notes": ["Within 1.5 eV of the Fermi level the density of states, per eV and atom and averaged over about 0.1 eV, is highest (1.63) at −0.55 eV. It stays above half of that from −2.03 to +0.23 eV, which reaches beyond those 1.5 eV. Within 1.5 eV of the Fermi level it is lowest (0.31) at +1.20 eV."]}, "run_times": {"this_property": ["Our DFT code, r²SCAN single point with density of states (11 atoms, 384 k-points, 2,475-point k-mesh for the density of states): 74 s on 16 vCPUs (AMD EPYC)."]}}